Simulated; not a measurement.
{"formula": "Hg3ZrSe2Cl6", "space_group": "P2_1/c", "property": "band gap", "method": {"name": "HSE06, without phonons or spin–orbit coupling, but for the values that name the coupling", "program": "dft", "known_error": "In our tests on 150 semiconductors to which it gave 1 to 4 eV, HSE06 missed the measured gap by 0.3 eV on average, and was up to about 1 eV too narrow in ionic ones."}, "notes": ["HSE06's band edges were sought on its k-mesh, at points where the ground state's bands lie at or near their edges, and where its own levels pointed to a narrower gap. So a place that symmetry doesn't fix is usually taken from those bands, and is only rough.", "The change that spin–orbit coupling makes to the gap is from HSE06 made self-consistent with it.", "Coordinates of k are in the reciprocal axes of the conventional cell."], "values": {"band_gap_eV": 3.82, "gap_type": "indirect", "valence_top_at": "near k = (0.09, 0, 0.47)", "conduction_bottom_at": "zone-boundary point k = (0.5, 0.5, −0.5)", "least_direct_gap_eV": 4.03, "least_direct_gap_at": "Γ", "band_gap_with_spin_orbit_eV": 3.8, "least_direct_gap_with_spin_orbit_eV": 4.03}, "structure": {"cell": {"a": 6.549, "b": 7.509, "c": 13.154, "beta": 92.37}, "sites": [["Hg", "2a", 0, 0, 0], ["Hg", "4e", 0.0039, 0.1984, 0.264], ["Zr", "2d", 0.5, 0, 0.5], ["Se", "4e", 0.1885, 0.5394, 0.6699], ["Cl", "4e", 0.1784, 0.6468, 0.9411], ["Cl", "4e", 0.3508, 0.0564, 0.6666], ["Cl", "4e", 0.3637, 0.2148, 0.9319]], "relaxed_in": "r²SCAN+rVV10", "starting_structure": "a measured one from the Crystallography Open Database"}, "ground_state": {"method": "r²SCAN+rVV10", "program": "dft", "energy_above_hull_meV_per_atom": 0, "band_gap_eV": 3.07, "band_gap_with_spin_orbit_eV": 3.05, "magnetic_order": "none"}, "run_times": {"this_property": ["HSE06 single point with band energies, 2 runs (24 atoms, 8 k-points): 34 s (bands at 2 k-points) and 58 s (bands at 7 k-points) on 16 vCPUs (AMD EPYC).", "HSE06+SOC single point with band energies (24 atoms, 8 k-points, bands at 2 k-points): 2.0 min on 32 vCPUs (AMD EPYC).", "Together these used 90 vCPU-minutes."]}}